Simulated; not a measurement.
{"formula": "InAlTe3", "space_group": "Cc", "property": "point defect", "of": {"defect": "In vacancy"}, "method": {"name": "r²SCAN+rVV10 supercell at one k-point, searched from several starting structures in PBEsol, corrected for its size, and set against HSE06's band edges", "program": "VASP 6.6.1, with our DFT code for the band edges and the permittivity, and pydefect 0.10.1 for the correction"}, "notes": ["Charges from +3 to −3 were calculated, in a supercell of 50 atoms whose images lie 11.8 Å apart. There, at one mean-value k-point, away from Γ, VASP relaxed 49 defect structures with PBEsol, and then, with r²SCAN+rVV10, the best at each charge that the defect held. A relaxation stops, often at its first step in the second functional, once it is predicted to gain under 4 meV more in the first or 8 meV in the second, and that gain is counted. One that runs out of steps may have up to 50 meV left. The size correction (after Kumagai and Oba) uses a static permittivity of 10.4 to 13.3 by axis.", "At a charge of −1 or above, the vacancy's holes can bond the anions around it in many ways. So further starting structures brought those anions together, or moved one towards the empty site. The most promising new structures, if any, were also relaxed in r²SCAN+rVV10, and count where it finds them clearly lower. A still lower one isn't ruled out.", "The remaining notes are on the crystal's structure and ground state.", "The gap in r²SCAN+rVV10 is typically 20 to 30% too narrow, by our tests.", "With spin–orbit coupling a gap in r²SCAN+rVV10 is usually too narrow, so it needn't be nearer the real one than the gap without."], "caution": "Some of these results are doubtful; see the notes after them.", "values": {"host_band_gap_eV": 1.6, "stable_charges": null, "transition_levels": [{"charges": "0/-1", "above_valence_band_eV": null, "below_conduction_band_eV": null}, {"charges": "-1/-2", "above_valence_band_eV": 1.0, "below_conduction_band_eV": 0.61}, {"charges": "-2/-3", "above_valence_band_eV": 1.2, "below_conduction_band_eV": 0.41}], "formation_energy_with_fermi_level_at_valence_band_top_eV": {"+1": 1.16, "0": null, "-1": 1.9, "-2": 2.9, "-3": 4.1}, "formation_energy_with_fermi_level_in_mid_gap_eV": 1.1, "growth_for_these_energies": {"favours_the_defect": "most", "chemical_potentials_from_elements_at_0_K_eV": {"In": -1.02}, "in_equilibrium_with": ["solid In₂Te₃ from our own calculations", "solid Al₂Te₅ from the Materials Project"]}, "opposite_growth": {"chemical_potentials_from_elements_at_0_K_eV": {"In": -0.52}, "in_equilibrium_with": ["solid Al₂Te₃ from the Materials Project", "solid InTe (structure by analogy)"], "adds_to_formation_energy_eV": 0.5}, "unpaired_electrons": {"0": 1, "-1": 0, "-2": 1, "-3": 0}, "capture_of_a_carrier": {"charge_before": -2, "captures": "hole", "zero_phonon_line_eV": 1.0, "relaxation_energy_eV": 0.45, "mean_phonon_energy_meV": 9, "huang_rhys_factor": 49.8, "classical_barrier_to_nonradiative_capture_eV": 0.17, "emission_peak_if_radiative_eV": 0.55, "emission_width_at_300_K_eV": 0.36}}, "structure": {"cell": {"a": 7.405, "b": 13.027, "c": 7.349, "beta": 106.73}, "sites": [["In", "4a", 0, 0.2481, 0], ["Al", "4a", 0.0296, 0.4167, 0.5079], ["Te", "4a", 0.3629, 0.0712, 0.6335], ["Te", "4a", 0.3873, 0.4259, 0.6466], ["Te", "4a", 0.4001, 0.2603, 0.0996]], "relaxed_in": "r²SCAN+rVV10", "starting_structure": "a calculated one, made by putting other elements into a structure from the Materials Project or the Crystallography Open Database and relaxing it with the learned potential PET-OMat"}, "ground_state": {"method": "r²SCAN+rVV10", "program": "our DFT code", "energy_above_hull_meV_per_atom": 0, "magnetic_order": "none"}, "notes_on_the_results": {"notes": ["Aligned by the mean electrostatic potential, HSE06's valence-band top lies 0.24 eV below r²SCAN+rVV10's, and its conduction-band bottom 0.17 eV above r²SCAN+rVV10's, whose gap is 1.20 eV with the supercell's settings. These values leave out spin–orbit coupling, which narrows the ground state's gap by 0.14 eV. Unless it is said below, a deep level stays put while those edges move, so its depth changes by that edge's shift.", "At a charge of −3, its 4 nearest Te (at first 2.74 to 2.85 Å away) move about 0.3 Å inwards. At a charge of −2, with one unpaired electron and 84% of the atoms' spin on two Te, its 4 nearest Te (at first 2.74 to 2.85 Å away) move by up to 0.3 Å outwards and 0.6 Å inwards. At a charge of −1, its 4 nearest Te (at first 2.74 to 2.85 Å away) move by up to 0.6 Å outwards and 0.7 Å inwards, and two Te have formed a bond of 2.82 Å. At a charge of +1, its 4 nearest Te (at first 2.74 to 2.85 Å away) move by up to 0.6 Å outwards and 0.4 Å inwards, and 4 atoms have between them formed 2 Te–Te bonds of 2.81 to 2.86 Å.", "At a charge of +3 it or the atoms near it can rearrange, but the best such structure that was found misses being stable by 0.57 eV where it comes nearest: its 4 nearest Te (at first 2.74 to 2.85 Å away) move by up to 0.6 Å outwards and 0.5 Å inwards, and 6 atoms have between them formed 3 Te–Te bonds of 2.80 to 2.91 Å.", "At a charge of −2 the defect can capture a hole from the valence-band top, which frees 1.00 eV. The atoms then move, by 7.3 amu^½ Å in mass-weighted distance, and give 0.45 eV to phonons, so the emission peaks at 0.55 eV. Of that relaxation, 0.02 eV is the correction for the cell's size, mostly for the ions' polarisation beyond it. The motion and its forces are only those within the cell. By the forces that set off that motion, the phonons' mean energy is 9 meV, and so the Huang–Rhys factor is 50. That makes the band 0.15 eV wide at half its height in the cold, and 0.36 eV at 300 K. The two states' parabolas cross 0.17 eV up, which is the classical barrier to capture without light. Any error in HSE06's gap passes into these energies. Stiff modes rule the phonons' mean energy, so the Huang–Rhys factor is a lower bound. In our tests in GaN, this method's emission peaks were 0.15 to 0.9 eV too low.", "The charge 0 misses being stable by 0.10 eV. But its hole is taken to move with the valence-band top from r²SCAN to HSE06, which adds 0.24 eV, while those at +1 aren't, in much the same structure. So it may be stable, and its energy and levels aren't settled. Whether a charge more positive than 0 is stable isn't known, since that turns on an energy that this method can't give.", "These numbers aren't settled, and are only for information. The charges that came out stable are +1, −1, −2 and −3. With the Fermi level at the valence-band top, the formation energy came out at 1.74 eV at a charge of +3, 1.23 eV at +2 and 1.63 eV at 0. Counted from the valence-band top, the runs put the level (+1/−1) at 0.37 eV.", "With the Fermi level less than 0.24 eV below the conduction-band bottom its energy is below zero, so it would form until it had pushed the Fermi level back.", "The size correction reaches 1.8 eV, so the energy at a charge of −3 is less sure. The charge −2 is stable by only 0.10 eV, which is within this method's error, so it may not be stable at all. Its structure at a charge of 0 isn't described here, and may differ by bonds that are broken or made."], "on_the_method": {"known_error": "This sort of defect wasn't checked systematically, but donors' levels deeper than 0.1 eV were 0.4 eV from measured ones on average, and anion vacancies' 0.6 eV; formation energies were 0.5 eV off for Schottky and Frenkel pairs, nearly all in halides, and a like calculation of neutral oxygen vacancies was 0.8 eV off."}}, "run_times": {"this_property": ["Our DFT code, r²SCAN single point, 2 runs (10 atoms): 8 s (3×3×3 k-mesh) and 29 s (5×5×5 k-mesh) on 4 vCPUs (Intel Xeon 6975P-C).", "Our DFT code, r²SCAN single point with band energies, 2 runs (10 atoms, 3×3×3 k-mesh): 10 s (bands at 26 k-points) and 93 s (bands at 79 k-points) on 4 vCPUs (AMD EPYC).", "Our DFT code, r²SCAN single point with band energies (10 atoms, 3×3×3 k-mesh, bands at 17 k-points): 6 s on 16 vCPUs (Intel Xeon).", "Our DFT code, HSE06 single point with band energies (10 atoms, 45 k-points, bands at 4 k-points): 2.6 min on 16 vCPUs (AMD EPYC).", "Our DFT code, r²SCAN single point with band energies (10 atoms, 4×4×4 k-mesh, bands at 4 k-points): 19 s on 4 vCPUs (AMD EPYC).", "Our DFT code, r²SCAN DFPT Γ-point phonons, permittivity and Born charges with their ground state (10 atoms, 45 k-points, 5×5×5 k-mesh for the density and further k-points of its own for the field's response): 2.6 min on 16 vCPUs (AMD EPYC).", "pydefect, finite-size charge corrections, 57 runs: 2 to 4 s each on 4 vCPUs (AMD EPYC), summing to 2.6 min.", "Its runs, timed or not, include those on the perfect crystal, and any on an element, but not those behind its hull of competing phases."]}}